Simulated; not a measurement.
{"formula": "Tl3CuNb2Se12", "space_group": "P2_1/c", "property": "the band gap in LAK, TASK, mTASK or HLE17, semilocal stand-ins for a hybrid", "method": {"name": "a meta-GGA made for gaps, starting from the crystal as relaxed in r²SCAN+rVV10", "program": "VASP 6.6.1", "settings": {"functional": "TASK"}, "run_in": "TASK", "in_general": "Each meta-GGA is self-consistent on the ground state's structure and magnetic order, without spin–orbit coupling. Against measured gaps, our mean signed errors for s–p semiconductors and for insulators over 4.5 eV were: TASK +0.1 and −0.5 eV, mTASK +0.4 and +0.5, LAK −0.2 and −2.4, HLE17 −0.3 and −1.7, and r²SCAN −0.6 and −2.5. All were low for oxides with empty d shells, and TASK averaged −0.7 in oxides and fluorides. VASP gives the levels, and our own scripts find the band edges. Any check in GPAW calls Libxc through a wrapper of our own for LAK and HLE17, and makes some of its PAW files afresh.", "caveats": ["With Tl, Pb or Bi, TASK's gaps lay 0.9 eV over the measured ones on average in our 15 tests, partly for want of spin–orbit coupling."]}, "notes": ["With Tl, Pb or Bi, TASK's gaps lay 0.9 eV over the measured ones on average in our 15 tests, partly for want of spin–orbit coupling."], "values": {"band_gap_in_TASK_in_eV": 1.47, "excess_of_the_least_direct_gap_over_the_band_gap_in_TASK_in_eV": 0.05}, "structure": {"cell": {"a": 9.583, "b": 13.257, "c": 16.919, "beta": 117.73}, "sites": [["Tl", "4e", 0.1108, 0.0908, 0.2341], ["Tl", "4e", 0.2436, 0.5778, 0.9962], ["Tl", "4e", 0.3287, 0.1175, 0.8513], ["Cu", "4e", 0.1073, 0.188, 0.4279], ["Nb", "4e", 0.216, 0.7251, 0.2212], ["Nb", "4e", 0.4083, 0.2235, 0.5839], ["Se", "4e", 0.0032, 0.6407, 0.6309], ["Se", "4e", 0.0007, 0.1116, 0.0167], ["Se", "4e", 0.0615, 0.7059, 0.7992], ["Se", "4e", 0.0824, 0.564, 0.1585], ["Se", "4e", 0.1276, 0.2285, 0.573], ["Se", "4e", 0.3325, 0.7209, 0.6189], ["Se", "4e", 0.3512, 0.6587, 0.3947], ["Se", "4e", 0.3626, 0.6019, 0.8239], ["Se", "4e", 0.3606, 0.158, 0.4379], ["Se", "4e", 0.394, 0.0834, 0.0632], ["Se", "4e", 0.3895, 0.0662, 0.6698], ["Se", "4e", 0.4964, 0.6784, 0.2456]], "relaxed_in": "r²SCAN+rVV10", "starting_structure": "a measured one from the Crystallography Open Database"}, "notes_on_the_results": {"notes": ["Band gap in TASK, by VASP, on the structure that r²SCAN+rVV10 gave: 1.47 eV, indirect, from a point near k = (0, 0.22, 0) to the zone-boundary point k = (0.5, 0.5, 0). The least direct gap is 1.53 eV, at Γ. Here k is in the reciprocal axes of the conventional cell.", "Band gap in r²SCAN+rVV10 itself, by our DFT code in the ground state: 1.16 eV, indirect, from a point near k = (0, 0.33, 0) to a point near k = (0.5, 0.45, 0)."]}, "run_times": {"this_calculation": ["VASP, TASK ground state and band-edge search (72 atoms, 6 k-points): 7.3 h on 60 vCPUs (AMD EPYC)."]}}